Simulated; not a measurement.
{"formula": "KNa2CuO2", "space_group": "I4mm", "property": "phonon spectrum", "method": {"name": "harmonic phonons by finite displacements in r²SCAN", "program": "The DFT code for the forces and phonopy 4.13 for the interpolation, with our own scripts for the force constants and sums", "known_error": "In our tests of r²SCAN on insulators without moments, the highest optical frequency at Γ, without any longitudinal shift, was typically 1.3% from the measured one (91 crystals) and the entropy at 298 K 1.2% (62), with nine in ten within about 6 and 4%, but one soft polar mode was 30% too low."}, "notes": ["The force constants are from frozen waves at 10 distinct wavevectors, on a superlattice that is at least 12 Å across.", "The LO–TO splitting is from Born charges and ε∞ found by perturbation theory with r²SCAN.", "The optical frequencies at Γ are without the shift of the longitudinal modes.", "The sums over the modes are given whether or not the crystal survives to each temperature, and leave out anharmonicity and thermal expansion.", "An instability between the calculated wavevectors could be missed, as could a weak one to a uniform strain.", "The Debye temperature is that of a Debye spectrum with the same mean frequency, and can lie far from the usual one, which rests on the sound waves.", "The dispersion's lines are in the reciprocal axes of the conventional cell, and run from Γ up to the wave that doubles the primitive cell. A point with * is interpolated, which is least sure for the lowest branches, and can make a real mode imaginary. At ζ = 0 the longitudinal modes have their shift for that direction.", "A negative frequency is an imaginary one.", "Wavevectors q are in the reciprocal axes of the conventional cell.", "The remaining notes are on the crystal's structure and ground state.", "A real form can lie above another if it is made at high pressure or temperature. DFT can also misrank two forms, as r²SCAN puts rutile above anatase, and hcp Co above bcc.", "r²SCAN binds monovalent Cu in oxides too weakly against divalent Cu and the metal, by about 0.1 eV for each Cu atom in our test against measurement. So it makes Cu₂O unstable against CuO and Cu, though the real one is stable.", "r²SCAN puts Cu's and Ag's filled d levels too high, so such a compound's gap is typically 0.8 to 1.5 eV too narrow, and can close."], "caution": "Some of these results are doubtful; see the notes after them.", "structure": {"cell": {"a": 4.355, "c": 10.601}, "sites": [["K", "2a", 0, 0, 0], ["Na", "4b", 0, 0.5, 0.2035], ["Cu", "2a", 0, 0, 0.4288], ["O", "2a", 0, 0, 0.2606], ["O", "2a", 0, 0, 0.5978]], "relaxed_in": "r²SCAN", "starting_structure": "a calculated one from the Materials Project"}, "values": {"has_imaginary_modes": null, "highest_frequency_cm-1": 712, "optical_frequencies_at_gamma_cm-1": [95, 95, 107, 152, 152, 155, 209, 209, 218, 218, 222, 387, 387, 614, 627], "highest_longitudinal_frequency_at_gamma_cm-1": 712, "frequencies_at_zone_boundary_cm-1": {"q = (0, 0, 1)": [18, 18, 73, 73, 120, 129, 134, 134, 154, 193, 193, 212, 244, 244, 387, 387, 642, 688], "q = (1/2, 1/2, 0)": [53, 69, 94, 97, 108, 115, 135, 168, 182, 208, 234, 239, 255, 330, 340, 351, 601, 640], "q = (1/2, 0, 1/2)": [56, 91, 92, 104, 109, 139, 147, 175, 175, 182, 187, 219, 227, 312, 349, 386, 606, 646]}, "dispersion_cm-1": {"(ζ, 0, 0)": {"ζ = 0": [0, 0, 0, 95, 102, 107, 152, 155, 182, 209, 210, 218, 222, 243, 387, 412, 614, 627], "ζ = 1/4*": [22, 54, 82, 101, 107, 112, 153, 163, 182, 194, 211, 216, 237, 250, 387, 394, 610, 630], "ζ = 1/2": [59, 90, 92, 101, 112, 134, 143, 176, 177, 187, 188, 219, 223, 309, 351, 386, 607, 645], "ζ = 3/4*": [75, 76, 83, 87, 109, 126, 132, 148, 163, 190, 193, 217, 234, 273, 373, 386, 621, 671], "ζ = 1": [18, 18, 73, 73, 120, 129, 134, 134, 154, 193, 193, 212, 244, 244, 387, 387, 642, 688]}, "(ζ, ζ, 0)": {"ζ = 0": [0, 0, 0, 95, 102, 107, 152, 155, 182, 209, 210, 218, 222, 243, 387, 412, 614, 627], "ζ = 1/8*": [13, 42, 63, 89, 101, 121, 150, 160, 178, 214, 215, 218, 219, 244, 381, 409, 612, 628], "ζ = 1/4": [42, 64, 86, 97, 109, 127, 139, 170, 185, 202, 217, 223, 239, 259, 365, 397, 607, 633], "ζ = 3/8*": [56, 74, 95, 98, 98, 120, 137, 179, 179, 206, 228, 228, 253, 296, 348, 376, 602, 638], "ζ = 1/2": [53, 69, 94, 97, 108, 115, 135, 168, 182, 208, 234, 239, 255, 330, 340, 351, 601, 640]}, "(0, 0, ζ)": {"ζ = 0": [0, 0, 0, 95, 95, 148, 152, 152, 155, 209, 209, 218, 218, 251, 387, 387, 615, 712], "ζ = 1/4*": [-1, -1, 35, 93, 93, 147, 149, 149, 155, 202, 202, 226, 226, 246, 387, 387, 618, 710], "ζ = 1/2": [7, 7, 69, 87, 87, 143, 143, 144, 155, 196, 196, 234, 235, 235, 387, 387, 626, 702], "ζ = 3/4*": [14, 14, 78, 78, 100, 136, 136, 138, 154, 194, 194, 219, 242, 242, 387, 387, 636, 693], "ζ = 1": [18, 18, 73, 73, 120, 129, 134, 134, 154, 193, 193, 212, 244, 244, 387, 387, 642, 688]}}, "density_of_states": {"bin_width_cm-1": 40, "percent_of_modes": [1, 10, 17, 13, 15, 13, 5, 3, 3, 8, 0, 0, 0, 0, 0, 6, 4, 0]}, "mean_frequency_cm-1": 232, "mean_frequency_by_element_cm-1": {"K": 108, "Na": 202, "Cu": 177, "O": 351}, "debye_temperature_of_the_mean_frequency_K": 445, "widest_gap_cm-1": 188, "branch_groups": [{"branches": 14, "range_cm-1": [0, 330], "kinetic_energy_percent": {"Na": 38, "K": 21, "O": 21, "Cu": 19}}, {"branches": 2, "range_cm-1": [340, 412], "kinetic_energy_percent": {"O": 66, "Na": 32}}, {"branches": 2, "range_cm-1": [600, 712], "kinetic_energy_percent": {"O": 85, "Cu": 15}}], "zero_point_energy_meV_per_atom": 43.1, "vibrational_free_energy_meV_per_atom": {"50 K": 43, "100 K": 39, "200 K": 22, "298 K": -4, "600 K": -125, "1000 K": -344}, "vibrational_entropy_J_per_K_mol_atoms": {"50 K": 3.3, "100 K": 10.0, "200 K": 21.5, "298 K": 29.8, "600 K": 46.0, "1000 K": 58.4}, "isochoric_heat_capacity_J_per_K_mol_atoms": {"50 K": 6.3, "100 K": 13.4, "200 K": 19.5, "298 K": 21.9, "600 K": 24.0, "1000 K": 24.6}, "isochoric_specific_heat_at_298_K_J_per_g_K": 0.726, "mean_on_site_force_constant_N_per_m": {"K": 32, "Na": 66, "Cu": 217, "O": 152}, "rms_displacement_along_one_axis_at_298_K_Å": null, "rms_displacement_along_one_axis_at_0_K_Å": null, "rms_displacement_by_axis_at_298_K_Å": null}, "ground_state": {"method": "r²SCAN", "program": "dft", "energy_above_hull_meV_per_atom": 7, "magnetic_order": "none"}, "notes_on_the_results": {"notes": ["The zone's boundary is listed only where a wave doubles the cell. The softest mode there has 52% of its kinetic energy on Na and 48% on O, and moves the atoms mostly perpendicular to c. O moves furthest.", "A mode at Γ or on the zone's boundary is too soft, beside the calculation's noise, to be sure of its frequency or that it's real, so the displacements are unsettled and may be far off, and the sums at 50 to 200 K are less sure than the rest.", "The remaining notes are on the crystal's structure and ground state.", "The crystal lies 7 meV per atom above another structure of this formula, one from Alexandria in space group Pnnm."]}, "run_times": {"this_property": ["r²SCAN single point, 34 runs: from 8 s (6 atoms, 256 k-points) to 30 s (12 atoms, 128 k-points) on 4 vCPUs (AMD EPYC), summing to 13 min.", "r²SCAN single point, 38 runs (24 atoms, 64 k-points): 15 to 22 s each on 16 vCPUs (AMD EPYC), summing to 11 min.", "r²SCAN DFPT permittivity and Born charges with their ground state (6 atoms, 147 k-points, further k-points of its own for the field's response): 15 s on 4 vCPUs (AMD EPYC).", "phonopy, phonon spectrum and thermal properties from given force constants (6 atoms): 2 s on 4 vCPUs (AMD EPYC).", "phonopy, phonon density of states from given force constants (6 atoms): 2 s on 4 vCPUs (AMD EPYC).", "phonopy, phonon dispersion from given force constants (6 atoms): 2 s on 4 vCPUs (AMD EPYC).", "Together these used 3.9 vCPU-hours."]}}